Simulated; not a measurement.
{"formula": "Fe5Si2B", "space_group": "I4/mcm", "property": "a calculation that gave no result", "of": {"calculation": "the Boltzmann equation for a magnet"}, "method": {"name": "An attempt at harmonic phonons and their coupling to each spin's electrons by linear response in PBEsol, without spin–orbit coupling, and then at the Boltzmann equation", "program": "dft"}, "notes": ["The remaining notes are on the crystal's structure and ground state.", "r²SCAN puts the magnetic metals Cr, Fe and Co too low in energy beside many of their compounds, so one that has been made can seem unstable, most of all where that element is among its competing phases.", "r²SCAN can give a metal moments that are too large, or that the real one lacks, and can choose the wrong order."], "structure": {"cell": {"a": 8.72, "c": 4.414}, "sites": [["Fe", "4b", 0, 0.5, 0.25], ["Fe", "16k", 0.0692, 0.2092, 0], ["Si", "8h", 0.1692, 0.6692, 0], ["B", "4a", 0, 0, 0.25]], "relaxed_in": "r²SCAN", "starting_structure": "a calculated one from the Materials Project"}, "ground_state": {"method": "r²SCAN", "program": "dft", "energy_above_hull_meV_per_atom": 45, "magnetic_order": "antiferromagnetic"}, "notes_on_the_results": {"notes": ["It was stopped before it finished."]}, "run_times": {"this_calculation": ["PBEsol single point, 2 runs (32 atoms, spin-polarised): 28 s (30 k-points) and 2.7 min (288 k-points) on 4 vCPUs (Intel Xeon).", "PBEsol relaxation (32 atoms, 108 k-points, spin-polarised, 7 steps): 63 s on 4 vCPUs (Intel Xeon 6975P-C).", "PBEsol DFPT electron–phonon coupling with its ground state and Boltzmann resistivity, unfinished (32 atoms, 135 k-points, 5-point q-mesh, spin-polarised): 20 h on 60 vCPUs (Intel Xeon).", "Together these used 1200 vCPU-hours."]}}